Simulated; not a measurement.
{"formula": "Cd3AsIBr2", "space_group": "Pm", "property": "refractive index and optical absorption", "method": {"name": "r²SCAN+rVV10 by independent particles, moved to HSE06's gap, without excitons, local fields, phonons or spin–orbit coupling", "program": "dft", "known_error": "In our tests on 54 crystals with direct gaps over 1.2 eV, it missed the refractive index measured below the gap by 3% on average, while Abbe numbers were about a quarter too high, and absorption near the edge was often only half the measured."}, "notes": ["If p, d or f levels of I form a band edge, spin–orbit coupling mixes them, which can shrink the spread between polarisations.", "The onsets share the error of HSE06's gap. In our tests on 150 semiconductors to which it gave 1 to 4 eV, HSE06 missed the measured gap by 0.3 eV on average, and was up to about 1 eV too narrow in ionic ones.", "The remaining notes are on the crystal's structure and ground state.", "The gap in r²SCAN+rVV10 is typically 20 to 30% too narrow, by our tests."], "caution": "Some of these results are doubtful; see the notes after them.", "structure": {"cell": {"a": 7.165, "b": 4.534, "c": 7.121, "beta": 101}, "sites": [["Cd", "1a", 0, 0, 0], ["Cd", "1a", 0.5337, 0, 0.2027], ["Cd", "1b", 0.1478, 0.5, 0.4541], ["As", "1a", 0.2218, 0, 0.3243], ["I", "1a", 0.6185, 0, 0.8304], ["Br", "1b", 0.1384, 0.5, 0.8329], ["Br", "1b", 0.7367, 0.5, 0.3505]], "relaxed_in": "r²SCAN+rVV10", "starting_structure": "a calculated one, made by putting other elements into a structure from the Materials Project or the Crystallography Open Database and relaxing it with the learned potential PET-OMat"}, "values": {"refractive_index_at_long_wavelengths": 2.3, "electronic_permittivity": 5.29, "refractive_index_at_589_nm": 2.55, "refractive_index_at_589_nm_by_polarisation": {"perpendicular to the bc plane": 2.52, "along b": 2.54, "along c": 2.59}, "birefringence_at_long_wavelengths": 0.024, "birefringence_at_589_nm": 0.068, "abbe_number": null, "onset_of_direct_absorption_at_1_per_μm_eV": 1.83, "onset_above_band_gap_eV": 0.13, "onset_of_direct_absorption_at_10_per_μm_eV": 2.96, "direct_absorption_at_589_nm_per_μm": 1.7, "efficiency_of_an_ideal_solar_cell_0.5_μm_thick_by_direct_absorption_percent": 23.7}, "ground_state": {"method": "r²SCAN+rVV10", "program": "dft", "energy_above_hull_meV_per_atom": 34, "magnetic_order": "none"}, "notes_on_the_results": {"notes": ["Every transition is moved up by 0.46 eV, which makes the least direct gap 1.70 eV, as in HSE06. That is also its band gap.", "The transition across r²SCAN+rVV10's least direct gap, at Γ, is allowed: its Kane energy 2|p|²/m is 2.30 eV, as a mean over polarisations.", "Some polarisation reaches 1 per μm at 1.72 eV, and at 2.32 eV all of them do, a spread of 0.60 eV. The first polarisation lies along b and the last nearly perpendicular to the bc plane, 90° apart.", "Up to 9 eV, the mean ε₂, smoothed by 0.1 eV, has peaks of 6.3 at 4.7 eV and 6.0 at 6.4 eV.", "Light of 589 nm lies above the direct gap, so the index there is the real part of a complex one, which we haven't tested and which can change fast with the wavelength. The mean index rises by 0.1105 from 656 to 486 nm, for an Abbe number of 14.0, which doesn't count, since the crystal absorbs at or near those wavelengths.", "Sunlight (AM1.5G) offers 22.4 mA/cm² above the band gap of 1.70 eV, of which a film 500 nm thick on a mirror, with no reflection at its front, absorbs 18.4. With only the radiative loss of a perfect absorber with that gap, a film's efficiency would be 23.7%.", "The remaining notes are on the crystal's structure and ground state.", "The crystal's relaxation moved far from the starting structure."]}, "run_times": {"this_property": ["HSE06 single point with band energies (7 atoms, 72 k-points, bands at 3 k-points): 20 s on 16 vCPUs (AMD EPYC).", "r²SCAN+rVV10 single point with independent-particle optics (7 atoms, 72 k-points, 36-point k-mesh for the optics, 93 bands, k·p interpolation between the k-points): 80 s on 4 vCPUs (Intel Xeon).", "r²SCAN+rVV10 single point with independent-particle optics (7 atoms, 72 k-points, 1 k-point for the optics, 12 empty bands): 65 s on 4 vCPUs (Intel Xeon).", "Together these used 15 vCPU-minutes."]}}